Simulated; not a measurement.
{"formula": "CaB2O4", "space_group": "Pbcn", "property": "orbital make-up of the electronic states", "method": {"name": "r²SCAN, with Löwdin's projections of the states", "program": "our DFT code", "known_error": "In our tests on 61 crystals, our DFT code and VASP agreed within 0.05 eV on a centre and 1 point on a share nine times in ten, but another choice of orbitals often changes a share by 10 to 60% of itself, and typically moves a centre by 0.1 eV, or by 0.3 for an early metal's d and 0.7 for a metal's p."}, "notes": ["Our DFT code projects the states on free atoms' orbitals, made orthogonal by Löwdin's method, and our own script averages over energy, so counts and shares are approximate.", "A shell's centre is the mean energy of the middle 80% of its filled states, over all its element's atoms, and its marks are the means around their 10% and 90% points. Its count includes its share of the bonds, so a formally empty shell has one too.", "What a shell has below the lowest energy that is counted, as in the 2s bands of N, O and F, is left out, so its count can be short.", "Energies are from the valence-band top, and states are counted down to −12 eV. A shell may have gaps between its marks, so its centre is a mean and needn't be a level. Weight in a distant band can pull a mark far out, and the centre too.", "The shares of the highest filled and the lowest empty state are means over any states that are degenerate with them. Those within 0.3 eV can differ, since a flatter band nearby can outweigh that state.", "The empty d shell of Ca is projected on for the shares, and not for the counts.", "The d shell of Ca is wide enough to take in part of the neighbours' states, so its weight in the filled states can be too high.", "The remaining notes are on the crystal's structure and ground state.", "A real form can lie above another if it is made at high pressure or temperature. DFT can also misrank two forms, as r²SCAN puts rutile above anatase, and hcp Co above bcc.", "The gap in r²SCAN is typically 20 to 30% too narrow, by our tests."], "caution": "Some of these results are doubtful; see the notes after them.", "values": {"filled_shells": {"B 2p": {"electrons_per_atom": 1.1, "centre_eV": -4.76, "lower_mark_eV": -7.7, "upper_mark_eV": -1.9}, "O 2p": {"electrons_per_atom": 5.0, "centre_eV": -2.72, "lower_mark_eV": -7.0, "upper_mark_eV": -0.5}}, "shares_within_0.3_eV_of_the_valence_band_top_percent": {"O 2p": 94, "Ca 3d": 2, "B 2p": 1, "the rest": 2}, "shares_within_0.3_eV_of_the_conduction_band_bottom_percent": {"Ca 3d": 3, "B 2p": 3, "O 2p": 2, "the rest": 93}, "shares_of_the_highest_filled_state_percent": {"O 2p": 96, "B 2p": 1, "Ca 3d": 1, "the rest": 2}, "shares_of_the_lowest_empty_state_percent": {"Ca 3d": 3, "B 2p": 2, "the rest": 95}}, "structure": {"cell": {"a": 11.601, "b": 4.284, "c": 6.19}, "sites": [["Ca", "4c", 0, 0.2258, 0.25], ["B", "8d", 0.1924, 0.3287, 0.6263], ["O", "8d", 0.0864, 0.2278, 0.5906], ["O", "8d", 0.2079, 0.3482, 0.1493]], "relaxed_in": "r²SCAN", "starting_structure": "a measured one from the Crystallography Open Database"}, "ground_state": {"method": "r²SCAN", "program": "our DFT code", "energy_above_hull_meV_per_atom": 22, "magnetic_order": "none"}, "notes_on_the_results": {"notes": ["The rest of the states lies in shells that aren't named, such as most elements' outer s, or in no orbital, as between the atoms. At the conduction-band bottom it is so large that the named shells are a poor description. Most metals' empty p shells aren't projected on, so their neighbours' counts and shares take in part of that weight.", "The remaining notes are on the crystal's structure and ground state.", "The crystal lies 22 meV per atom above another structure of this formula, a measured one (COD 9009534) in space group Pccn."]}, "run_times": {"this_property": ["Our DFT code, r²SCAN single point with density of states, 2 runs (28 atoms, 72 k-points, 585-point k-mesh for the density of states): 21 to 24 s each on 16 vCPUs (AMD EPYC).", "Of these, the runs added for the analysis of the shells (methods run: r²SCAN) used 5.6 vCPU-minutes.", "Of these, the runs added for the analysis of the band edges (methods run: r²SCAN) used 6.4 vCPU-minutes.", "A calculation may also rest on runs that weren't added for it."]}}